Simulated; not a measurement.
{"formula": "La2Ni4AuAs3", "space_group": "P-4m2", "property": "Mössbauer parameters", "of": {"nucleus": "197Au"}, "method": {"name": "r²SCAN", "program": "dft", "known_error": "Those of linear gold(I) were 11 to 38% too small, and those of square-planar gold(III) up to 1.9 mm/s off, most of all where the measured one is near zero."}, "notes": ["Spin–orbit coupling is left out, which can move the gradients at and beside Au. In our tests it moved some heavy elements' by next to nothing, and Bi's in Bi₂Se₃ by over half.", "The line was fitted to shifts from −1.47 to +2.45 mm/s, so one outside that range may be further off."], "structure": {"cell": {"a": 4.253, "c": 9.603}, "sites": [["La", "2g", 0, 0.5, 0.2409], ["Ni", "1a", 0, 0, 0], ["Ni", "1b", 0.5, 0.5, 0], ["Ni", "2g", 0, 0.5, 0.6302], ["Au", "1c", 0.5, 0.5, 0.5], ["As", "1d", 0, 0, 0.5], ["As", "2g", 0, 0.5, 0.8748]], "relaxed_in": "r²SCAN", "starting_structure": "a calculated one from the Alexandria database"}, "values": {"sites": {"Au": {"isomer_shift_mm_per_s": null, "quadrupole_splitting_mm_per_s": 1.34, "Vzz_1e21_V_per_m2": 12.6, "asymmetry": 0, "Vzz_axis": "along c"}}}, "ground_state": {"method": "r²SCAN", "program": "dft", "energy_above_hull_meV_per_atom": 52, "magnetic_order": "none"}, "notes_on_the_results": {"notes": ["The parameters are for atoms at rest. Velocities are for the γ ray of 77.3 keV. The splitting has the sign of eQVzz, for the ground level's tabulated quadrupole moment Q of +547 mb (Stone, IAEA, INDC(NDS)-0833, 2021).", "At Au the isomer shift comes out as +4.28 mm/s.", "By Löwdin's projections in the DFT code, Au's d orbitals hold 9.66 electrons, and dxy + dx²−y² − (dxz + dyz)/2 − dz² is +0.01, with z along the axis of Vzz. These counts move charge from anions to cations, so they compare only between sites with like neighbours, and to about 0.03 electron. A positive imbalance makes Vzz more positive, but uneven p orbitals, which aren't counted, often outweigh it.", "The isomer shift is against a source in Pt, from the density at the nucleus by a straight line that is fitted to the measured shifts of 12 sites. It misses those by nearly a fifth of their range, so the shift isn't given as a value."]}, "run_times": {"this_property": ["r²SCAN single point with electric field gradients (10 atoms, 2,352 k-points): 3.4 min on 4 vCPUs (Intel Xeon).", "r²SCAN single point with electric field gradients on a coarser k-mesh as a check (10 atoms, 1,152 k-points): 57 s on 4 vCPUs (Intel Xeon).", "r²SCAN single point (10 atoms, 512 k-points): 58 s on 4 vCPUs (AMD EPYC).", "Together these used 21 vCPU-minutes."]}}